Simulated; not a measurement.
{"formula": "Y3CF3", "space_group": "R-3", "property": "magnetic ground state among collinear orders", "method": {"name": "r²SCAN", "program": "dft", "known_error": "On oxides and halides that come out as metals without a U in our tests, it told rightly whether a magnet has a net moment or is an antiferromagnet in 25 of 44, and gave moments to 32 of 38 that have no magnetic order. Its competing phases and elements may have used any of our builds. Put on one zero, their energies agreed within 0.13 meV per atom in nine of ten, but about one magnetic run in fifty ended in another state."}, "notes": ["The polarisation is averaged over about 0.1 eV.", "This is the lowest state found from seven collinear starts.", "Without a U, r²SCAN can turn an insulating oxide or halide with moments into a metal."], "caution": "Some of these results are doubtful; see the notes after them.", "values": {"magnetic_order": "ferromagnetic", "kind_of_order_is_decided_in_this_method": false, "net_moment_μB_per_formula_unit": 0.27, "magnetisation_T": 0.028, "spin_polarisation_at_fermi_level_percent": 16}, "structure": {"cell": {"a": 6.369, "c": 19.085}, "sites": [["Y", "18f", 0.0005, 0.3588, 0.4264], ["C", "6c", 0, 0, 0.167], ["F", "18f", 0.0073, 0.3078, 0.6289]], "relaxed_in": "r²SCAN", "starting_structure": "a calculated one from the Alexandria database"}, "ground_state": {"method": "r²SCAN", "program": "dft", "energy_above_hull_meV_per_atom": 90}, "notes_on_the_results": {"notes": ["Its moments are too faint for the states to be ranked, so the kind of order isn't decided.", "The moment lies between the atoms. DFT often gives a metal weak moments that the real one lacks, so this one's may not be real."]}}